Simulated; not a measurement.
{"series": "Capture at the levels of v_La in hexagonal La₂O₃", "what_changes": "the charge", "about": "These values are gathered from the members' own records, and the series may have further members that aren't given here. A pair of members is compared in the methods that have both. The methods disagree on it if two put it in opposite orders, each by more than any stated margin, and it's otherwise too close to tell if one is within that margin. Signs are counted likewise. A percentage is null where the mean size is within the margin. Agreement between methods doesn't show that they're right.", "quantities": [{"quantity": "the level above the valence band, in eV", "methods_and_checks": ["DFT, in supercells of 120 to 224 sites, with the screened hybrid HSE06, r²SCAN with 1/ε∞ of exact exchange (DD-r²SCAN), the middle-range hybrid HISS and plain r²SCAN. Each has its own band edges and its own curves, along the line between the two charges' minima. A small v is a vacancy. HSE06's levels passed their lab check, missing 55 measured ones, mostly in Si, Ge and GaN, by 0.13 eV on average (10% of the gap), while HISS's and r²SCAN's failed it. HSE06's differences within a host missed by 0.14 eV, nearly their own mean size, its only three in oxides were about 0.4 eV too shallow, and no gate oxide or silicon nitride was checked."], "members": [{"member": "(-1/-2)", "note": "-2 is never the stable charge. Its own record has further notes.", "HSE06": 2.13, "DD-r²SCAN": 2.42, "HISS": 2.72, "r²SCAN": 1.14}, {"member": "(-2/-3)", "note": "-2 is never the stable charge.", "HSE06": 0.96, "DD-r²SCAN": 1.45, "HISS": 1.45, "r²SCAN": 0.36}], "agreement": {"margin": 0.03, "all methods": {"on_each_member's_sign": {"disagree": 0}, "on_each_pair's_order": {"disagree": 0}}, "DD-r²SCAN against HSE06": {"on_each_member's_sign": {"disagree": 0}, "on_each_pair's_order": {"disagree": 0}, "mean_difference": 0.39, "mean_absolute_difference_as_percent_of_the_mean_size": 25.2, "mean_absolute_difference_in_changes_between_members_as_percent_of_their_mean_size": 17.1}, "HISS against HSE06": {"on_each_member's_sign": {"disagree": 0}, "on_each_pair's_order": {"disagree": 0}, "mean_difference": 0.54, "mean_absolute_difference_as_percent_of_the_mean_size": 35.0, "mean_absolute_difference_in_changes_between_members_as_percent_of_their_mean_size": 8.5}, "r²SCAN against HSE06": {"on_each_member's_sign": {"disagree": 0}, "on_each_pair's_order": {"disagree": 0}, "mean_difference": -0.795, "mean_absolute_difference_as_percent_of_the_mean_size": 51.5, "mean_absolute_difference_in_changes_between_members_as_percent_of_their_mean_size": 33.3}}}, {"quantity": "the mean of the two charges' relaxation energies, in eV", "methods_and_checks": ["DFT, in supercells of 120 to 224 sites, with the screened hybrid HSE06, r²SCAN with 1/ε∞ of exact exchange (DD-r²SCAN), the middle-range hybrid HISS and plain r²SCAN. Each has its own band edges and its own curves, along the line between the two charges' minima. A small v is a vacancy. These missed their lab check: 20 in HSE06, mostly in GaN, were too large by 0.17 eV on average (53% of their mean), as an offset and not a factor, though changes within a host were good to 28%."], "members": [{"member": "(-1/-2)", "note": "-2 is never the stable charge. Its own record has further notes. In r²SCAN the relaxation energy of v_La(-1) is from a calculated point that the curves leave out, where the carrier has partly spread.", "HSE06": 3.01, "DD-r²SCAN": 3.16, "HISS": 3.4}, {"member": "(-2/-3)", "note": "-2 is never the stable charge. HSE06's and r²SCAN's rest on an extended curve.", "HSE06": 1.27, "DD-r²SCAN": 1.27, "HISS": 1.29}]}, {"quantity": "the classical barrier to capturing an electron, in eV, where the level is in the gap and the curves give one under 2.5", "methods_and_checks": ["DFT, in supercells of 120 to 224 sites, with the screened hybrid HSE06, r²SCAN with 1/ε∞ of exact exchange (DD-r²SCAN), the middle-range hybrid HISS and plain r²SCAN. Each has its own band edges and its own curves, along the line between the two charges' minima. A small v is a vacancy. These missed their lab check: half of 16 in HSE06 were 0.12 to 2.3 eV where the measured activation energy is under 0.09, so a high one doesn't show that the real capture is slow."], "members": [{"member": "(-1/-2)", "note": "-2 is never the stable charge. Its own record has further notes. HSE06's, DD-r²SCAN's, HISS's and r²SCAN's rest on an extended curve.", "HSE06": 0.04, "DD-r²SCAN": 0.01, "HISS": 0.07, "r²SCAN": 0.02}, {"member": "(-2/-3)", "note": "-2 is never the stable charge."}]}, {"quantity": "the classical barrier to capturing a hole, in eV, where the level is in the gap and the curves give one under 2.5", "methods_and_checks": ["DFT, in supercells of 120 to 224 sites, with the screened hybrid HSE06, r²SCAN with 1/ε∞ of exact exchange (DD-r²SCAN), the middle-range hybrid HISS and plain r²SCAN. Each has its own band edges and its own curves, along the line between the two charges' minima. A small v is a vacancy. These missed their lab check: half of 16 in HSE06 were 0.12 to 2.3 eV where the measured activation energy is under 0.09, so a high one doesn't show that the real capture is slow."], "members": [{"member": "(-1/-2)", "note": "-2 is never the stable charge. Its own record has further notes. r²SCAN's rests on an extended curve.", "HSE06": 0.09, "DD-r²SCAN": 0.04, "HISS": 0.06}, {"member": "(-2/-3)", "note": "-2 is never the stable charge. HSE06's, DD-r²SCAN's, HISS's and r²SCAN's rest on an extended curve.", "HSE06": 0.0, "DD-r²SCAN": 0.04, "HISS": 0.02, "r²SCAN": 0.04}]}]}